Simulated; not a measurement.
{"material": "amorphous SiO₂/largely crystalline HfO₂ with an oxide layer of 75% Pm and 25% Eu", "family": "dipole layers between amorphous silica and largely crystalline hafnia", "design": {"dopant": "Eu", "codopant": "Pm", "share": 75}, "added_cations_1e14_per_cm2": {"Eu": 1.81, "Pm": 5.44}, "method": "Learned potentials made this structure. NEP89 quenched the two films, and PET-MAD relaxed them, and then, with every mass set to 25 u, melted the middle of the stack at 5000 K, held it at 3200 K for 4.5 ps, cooled it to 1400 K in 9 ps and then to 100 K, and relaxed it. r²SCAN in VASP at 420 eV (PAW, Γ point, dipole correction) then relaxed it for up to 12 steps, towards 0.12 eV/Å. Atoms tagged 0 stayed where the potentials put them, and those tagged 2 moved as one body. A threshold shift is the vacuum step of a blank, which is the same stack with a layer of HfO₂, less this stack's. The learned potential is poor for open 4f shells, so it melted Y in place of Eu, and only the DFT relaxation tells the two apart. There Eu is trivalent, with its 4f electrons held in the core, so their levels are left out of the gap. The learned potential is poor for open 4f shells, so it melted La in place of Pm, and only the DFT relaxation tells the two apart. There Pm is trivalent, with its 4f electrons held in the core, so their levels are left out of the gap. Our DFT code has no PAW file of Eu, Gd or Yb with 4f in the core, so VASP calculated these cells. The undoped ones are our DFT code's.", "check_against_measurements": "This method missed its check: for six elements, differences between mean shifts were 0.32 V off, where 0.25 was allowed and predicting no change gives 0.44. That supports a large change's direction, and not its size. The other quantities are unchecked. No measured shift was compared for Eu. No measured shift was compared for Pm.", "limits": "There is no silicon channel, gate metal or fixed charge, and the layer was put at the interface by hand. The potentials have no explicit long-range electrostatics. PET-MAD's energies favour large dipoles more than r²SCAN's do, so it probably exaggerates differences between layers. The slab's free faces can set its gap. The melt's height is fixed by an assumed volume for each oxide, which the added thickness mostly repeats.", "note": "This is one small glass. Its step scatters from glass to glass by 0.6 to 1.2 V, depending on the layer, so only the mean of many is a prediction. A state's shares are of its weight inside VASP's PAW spheres, and another division would give other shares.", "caution": "Some of these results are doubtful; see the notes after them.", "zero_of_the_shifts": "The blank only adds HfO₂ to HfO₂, which should shift nothing, yet its vacuum step lies 0.26 ± 0.05 V from that of the stack with no layer, for an unknown cause. So the zero of these shifts is unsure by about that much, and those from the blank were mostly more negative than the measured ones.", "threshold_shift_of_all_cells_V": {"mean": -0.5, "standard_error": 0.063, "cells": 128, "mean_from_the_stack_with_no_layer": -0.236}, "r2SCAN": {"vacuum_step_hafnia_less_silica_eV": -1.227, "slab_gap_eV": 3.433, "highest_filled_state_shares": {"Si": 0.0, "O": 0.93, "Hf": 0.04, "Pm": 0.03, "Eu": 0.0}, "lowest_empty_state_shares": {"Si": 0.0, "O": 0.25, "Hf": 0.75, "Pm": 0.0, "Eu": 0.0}, "threshold_shift_V": -0.316, "largest_force_left_eV_per_angstrom": 0.199, "dopants": {"Eu": {"effective_coordination_number": 4.76, "oxygen_bond_angstrom": 2.292, "share_of_its_oxygens_on_Si": 0.45, "share_of_its_oxygens_on_Hf": 0.55}, "Pm": {"effective_coordination_number": 4.89, "oxygen_bond_angstrom": 2.358, "share_of_its_oxygens_on_Si": 0.38, "share_of_its_oxygens_on_Hf": 0.52}}, "Si_O_Si_bridges": 43, "oxygens_on_one_Si": 10, "O_O_bonds": 0}, "structure_from_the_learned_potentials": {"cell_angstrom": [10.5, 10.5, 29.0], "elements": "Si O Si Si Si O O O O Si O O Si O O O O O Si O O Si O O Si Si O Si O Si O O O O Si O O Si O Si O O O Si Si O Si Si Si O Si O O O Si O O O O O O O O Si O O O O O Si O O Hf O Hf O O O O O O Hf O O O Hf Hf O Hf O O Hf Hf Hf O O Hf O Hf O O Hf Hf Hf O Hf O O O Hf O O Hf Hf Hf O O O O O O Hf O O Hf O O O O O O O O O O Hf O O Hf Hf O O O O Pm Pm O Pm Pm O O O Pm O O O Eu O Pm O O O O Eu", "tags": "00001001110001000001110011011001110110111000011011000011100110111100100022121212221221212222211121112112212222112212212112211122222111111211111111111111111111111111", "positions_angstrom": [[8.664, 9.329, 6.068], [10.185, 8.838, 6.007], [7.684, 6.596, 5.921], [7.259, 2.282, 8.347], [8.132, 9.108, 11.231], [2.057, 10.131, 5.989], [5.978, 1.662, 7.553], [3.935, 5.463, 12.827], [4.574, 7.796, 11.807], [2.794, 2.348, 8.963], [9.453, 3.037, 5.074], [3.985, 9.291, 7.464], [4.941, 5.082, 6.094], [9.765, 2.61, 10.979], [10.035, 4.465, 7.323], [1.264, 8.725, 8.053], [8.048, 9.364, 7.588], [1.68, 3.224, 8.12], [7.469, 8.053, 8.388], [4.079, 0.014, 11.962], [3.291, 7.614, 9.303], [1.404, 9.886, 13.945], [6.226, 5.941, 5.578], [8.746, 0.332, 5.458], [5.219, 4.43, 9.056], [4.949, 6.153, 11.803], [8.416, 2.32, 7.232], [8.644, 1.406, 11.049], [4.119, 3.238, 9.246], [5.539, 1.998, 6.007], [4.389, 0.881, 5.737], [8.852, 5.145, 11.538], [0.825, 7.467, 10.466], [7.625, 1.605, 9.762], [3.386, 0.126, 6.778], [2.49, 1.778, 10.504], [0.31, 4.737, 9.751], [2.026, 5.938, 5.942], [9.091, 10.353, 10.775], [5.073, 9.289, 11.436], [6.697, 3.756, 8.883], [6.88, 1.986, 5.085], [7.811, 8.13, 5.32], [4.512, 8.522, 8.766], [0.859, 4.606, 8.237], [7.931, 1.377, 12.476], [2.531, 0.352, 11.324], [1.22, 8.806, 6.431], [10.163, 4.185, 11.143], [5.044, 5.414, 10.333], [9.922, 4.499, 5.694], [8.8, 5.603, 5.299], [1.813, 5.718, 7.543], [5.887, 7.891, 8.247], [7.714, 5.295, 12.756], [0.682, 4.617, 12.315], [1.034, 8.363, 13.573], [4.932, 5.23, 7.698], [3.539, 5.602, 5.476], [2.144, 9.706, 10.298], [1.565, 0.405, 12.615], [0.9, 5.006, 5.178], [5.014, 9.583, 9.862], [1.794, 8.303, 9.531], [7.889, 8.141, 9.945], [8.803, 8.396, 12.486], [4.967, 3.49, 5.783], [1.839, 7.519, 5.689], [8.083, 8.598, 16.402], [8.409, 1.913, 5.661], [7.998, 6.759, 7.536], [3.024, 1.074, 8.022], [6.29, 5.247, 22.4], [7.401, 3.497, 22.11], [2.24, 2.04, 18.346], [10.122, 10.495, 21.912], [3.369, 3.515, 19.028], [7.732, 1.748, 23.924], [3.37, 8.24, 16.907], [4.923, 1.745, 23.875], [10.122, 3.49, 21.908], [3.625, 10.494, 23.499], [3.78, 0.876, 18.23], [2.153, 10.494, 22.107], [7.403, 10.499, 22.11], [7.149, 6.828, 15.587], [1.038, 1.744, 22.389], [5.976, 5.129, 20.121], [1.04, 8.744, 22.391], [2.481, 8.746, 23.921], [2.48, 1.747, 23.915], [8.877, 3.495, 23.497], [1.039, 5.243, 22.39], [10.274, 3.499, 19.834], [6.146, 1.524, 20.181], [6.14, 10.458, 17.93], [6.29, 8.749, 22.398], [6.146, 8.89, 20.118], [10.133, 6.81, 19.788], [8.98, 4.945, 19.517], [4.874, 10.497, 21.916], [4.864, 10.38, 19.741], [2.494, 7.93, 18.575], [8.877, 10.497, 23.498], [7.734, 5.246, 23.926], [0.064, 1.57, 16.233], [10.175, 1.746, 23.868], [4.924, 5.246, 23.874], [2.152, 6.994, 22.108], [6.287, 1.748, 22.399], [6.038, 8.296, 14.721], [0.512, 3.386, 17.958], [3.626, 6.994, 23.5], [3.623, 3.494, 23.499], [10.263, 0.1, 19.716], [10.12, 6.994, 21.908], [4.923, 8.744, 23.871], [3.42, 6.377, 19.241], [2.48, 5.244, 23.92], [0.54, 8.696, 20.114], [0.678, 0.542, 17.98], [8.879, 6.995, 23.499], [7.733, 8.751, 23.925], [9.027, 1.917, 19.729], [4.017, 4.849, 20.197], [6.963, 3.392, 17.898], [4.872, 6.995, 21.915], [10.175, 5.243, 23.865], [4.872, 3.495, 21.916], [2.152, 3.496, 22.103], [10.175, 8.74, 23.867], [2.143, 2.048, 16.301], [6.346, 6.923, 17.586], [3.223, 9.282, 19.776], [8.58, 1.461, 16.666], [7.214, 8.68, 18.284], [0.918, 5.203, 20.333], [7.402, 6.998, 22.115], [7.411, 1.506, 18.581], [7.265, 5.37, 18.532], [1.092, 1.792, 20.224], [8.451, 5.418, 16.724], [6.333, 1.189, 14.741], [2.843, 9.812, 14.664], [2.188, 3.717, 13.974], [3.842, 7.112, 14.972], [8.447, 6.021, 14.025], [4.212, 0.627, 15.858], [7.839, 9.963, 14.522], [0.195, 0.147, 14.807], [8.56, 10.098, 18.928], [6.519, 6.232, 12.226], [7.635, 3.43, 15.528], [10.207, 3.326, 15.298], [3.948, 2.309, 14.059], [6.622, 9.596, 11.854], [10.497, 6.982, 12.364], [7.127, 3.868, 13.197], [5.655, 2.118, 12.68], [5.744, 5.512, 15.356], [0.691, 6.864, 18.085], [1.949, 5.494, 15.329], [8.311, 7.257, 19.221], [0.233, 5.164, 16.617]]}, "structure_after_r2SCAN": {"cell_angstrom": [10.5, 10.5, 29.0], "elements": "Si O Si Si Si O O O O Si O O Si O O O O O Si O O Si O O Si Si O Si O Si O O O O Si O O Si O Si O O O Si Si O Si Si Si O Si O O O Si O O O O O O O O Si O O O O O Si O O Hf O Hf O O O O O O Hf O O O Hf Hf O Hf O O Hf Hf Hf O O Hf O Hf O O Hf Hf Hf O Hf O O O Hf O O Hf Hf Hf O O O O O O Hf O O Hf O O O O O O O O O O Hf O O Hf Hf O O O O Pm Pm O Pm Pm O O O Pm O O O Eu O Pm O O O O Eu", "tags": "00001001110001000001110011011001110110111000011011000011100110111100100022121212221221212222211121112112212222112212212112211122222111111211111111111111111111111111", "positions_angstrom": [[8.664, 9.329, 6.068], [10.185, 8.838, 6.007], [7.684, 6.596, 5.921], [7.259, 2.282, 8.347], [8.262, 9.215, 11.15], [2.057, 10.131, 5.989], [5.978, 1.662, 7.553], [3.951, 5.622, 12.68], [4.738, 7.921, 11.79], [2.816, 2.371, 8.934], [9.453, 3.037, 5.074], [3.985, 9.291, 7.464], [4.941, 5.082, 6.094], [9.958, 2.615, 10.777], [10.035, 4.465, 7.323], [1.264, 8.725, 8.053], [8.048, 9.364, 7.588], [1.68, 3.224, 8.12], [7.469, 8.053, 8.388], [4.237, 0.157, 11.856], [3.308, 7.609, 9.322], [1.672, 9.911, 13.847], [6.226, 5.941, 5.578], [8.746, 0.332, 5.458], [5.237, 4.438, 9.037], [5.029, 6.256, 11.69], [8.416, 2.32, 7.232], [8.852, 1.428, 10.945], [4.15, 3.245, 9.215], [5.539, 1.998, 6.007], [4.389, 0.881, 5.737], [8.931, 5.069, 11.4], [0.846, 7.567, 10.493], [7.659, 1.675, 9.802], [3.386, 0.126, 6.778], [2.511, 1.84, 10.468], [0.426, 4.844, 9.75], [2.026, 5.938, 5.942], [9.239, 10.39, 10.555], [5.216, 9.418, 11.362], [6.712, 3.765, 8.861], [6.88, 1.986, 5.085], [7.811, 8.13, 5.32], [4.512, 8.522, 8.766], [0.859, 4.606, 8.237], [8.316, 1.388, 12.456], [2.665, 0.416, 11.248], [1.22, 8.806, 6.431], [10.295, 4.182, 11.089], [5.056, 5.473, 10.259], [9.922, 4.499, 5.694], [8.8, 5.603, 5.299], [1.813, 5.718, 7.543], [5.887, 7.891, 8.247], [7.808, 5.326, 12.586], [0.797, 4.557, 12.292], [1.338, 8.357, 13.56], [4.932, 5.23, 7.698], [3.539, 5.602, 5.476], [2.287, 9.76, 10.223], [1.69, 0.4, 12.517], [0.9, 5.006, 5.178], [5.071, 9.627, 9.785], [1.826, 8.35, 9.532], [7.931, 8.165, 9.941], [8.953, 8.63, 12.468], [4.967, 3.49, 5.783], [1.839, 7.519, 5.689], [8.508, 8.688, 16.119], [8.409, 1.913, 5.661], [7.998, 6.759, 7.536], [3.024, 1.074, 8.022], [6.816, 5.442, 22.032], [7.928, 3.692, 21.741], [2.752, 2.18, 17.995], [10.649, 10.69, 21.544], [3.925, 3.623, 18.658], [8.258, 1.943, 23.555], [3.796, 8.437, 16.668], [5.45, 1.939, 23.507], [10.648, 3.685, 21.539], [4.152, 10.689, 23.13], [4.25, 0.969, 17.868], [2.68, 10.688, 21.738], [7.93, 10.694, 21.742], [7.274, 7.105, 15.269], [1.564, 1.939, 22.02], [6.542, 5.263, 19.76], [1.566, 8.939, 22.023], [3.008, 8.94, 23.553], [3.007, 1.942, 23.546], [9.404, 3.689, 23.128], [1.566, 5.438, 22.021], [10.796, 3.654, 19.472], [6.649, 1.698, 19.84], [6.648, 10.589, 17.64], [6.817, 8.943, 22.03], [6.671, 9.069, 19.819], [10.63, 6.99, 19.444], [9.664, 5.112, 18.769], [5.4, 10.692, 21.547], [5.378, 10.535, 19.396], [3.0, 8.066, 18.341], [9.403, 10.692, 23.13], [8.26, 5.44, 23.557], [0.508, 1.699, 15.99], [10.702, 1.94, 23.5], [5.45, 5.441, 23.506], [2.678, 7.189, 21.739], [6.814, 1.942, 22.03], [6.374, 8.752, 14.531], [1.038, 3.471, 17.609], [4.152, 7.188, 23.131], [4.15, 3.689, 23.13], [10.753, 0.264, 19.391], [10.647, 7.188, 21.54], [5.45, 8.939, 23.503], [3.926, 6.472, 18.932], [3.007, 5.439, 23.552], [1.077, 8.879, 19.776], [1.173, 0.688, 17.685], [9.406, 7.19, 23.131], [8.26, 8.946, 23.557], [9.536, 2.096, 19.366], [4.589, 4.942, 19.825], [7.476, 3.502, 17.541], [5.399, 7.19, 21.546], [10.702, 5.437, 23.496], [5.399, 3.69, 21.548], [2.679, 3.691, 21.735], [10.702, 8.935, 23.499], [2.586, 2.129, 15.965], [6.77, 7.085, 17.32], [3.786, 9.399, 19.52], [9.001, 1.514, 16.336], [7.712, 8.814, 17.994], [1.374, 5.382, 19.988], [7.928, 7.193, 21.747], [7.901, 1.638, 18.252], [7.772, 5.534, 18.132], [1.621, 1.986, 19.874], [8.663, 5.546, 16.258], [6.64, 1.386, 14.639], [3.167, 9.88, 14.448], [2.601, 3.985, 13.72], [3.894, 7.433, 14.666], [8.58, 6.183, 13.734], [4.567, 0.73, 15.544], [8.195, 10.189, 14.431], [0.493, 0.16, 14.724], [9.067, 10.23, 18.624], [6.61, 6.249, 12.046], [8.16, 3.44, 15.274], [10.531, 3.422, 15.066], [4.215, 2.416, 13.75], [6.764, 9.802, 11.705], [10.587, 7.014, 12.44], [7.241, 3.925, 13.138], [6.017, 2.07, 12.604], [5.684, 6.075, 15.006], [1.186, 7.093, 17.783], [2.212, 5.732, 15.039], [8.777, 7.355, 18.918], [0.522, 5.367, 16.379]]}, "notes_on_the_results": {"known_limit": "Where our DFT code holds a lanthanide's 4f shell in the core, it uses pslibrary's PAW files with an added f projector. That projector was set by agreement with VASP, so a repeat in VASP isn't wholly independent. "}, "run_times": ["melt and quench of 2 cells with the learned potential PET-MAD, 64 runs (164 atoms): 1,916 to 7,999 s each on 4 vCPUs (AMD EPYC, Intel Xeon).", "r²SCAN relaxation in VASP, 128 runs (164 atoms): 861 to 7,116 s each on 16 vCPUs (AMD EPYC, Intel Xeon).", "HSE06 single point in VASP, 4 runs (164 atoms): 1,146 to 2,007 s each on 16 vCPUs (AMD EPYC)."]}